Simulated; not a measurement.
{"formula": "Cu2SnTe3", "space_group": "Imm2", "property": "vacancy", "of": {"defect": "Sn vacancy", "ends_as": "Cu on Sn's site, 4.4 Å from a vacancy of Cu", "charge": 0}, "method": {"name": "r²SCAN+rVV10 supercell, relaxed in a fixed cell", "program": "dft", "known_error": "In 25 pure metals the vacancy's energy was 0.3 eV from the measured one on average and up to 1.1 eV off; no alloy or metallic compound was checked, and of magnetic compounds only two oxides, whose O vacancies were 0.3 and 0.9 eV too high."}, "notes": ["It is in a supercell of 48 atoms that repeats every 10.6 Å.", "In the compound the chemical potential of Sn is at most its element's, and wherever it is lower, the vacancy costs less by as much.", "The values leave out spin–orbit coupling.", "The remaining notes are on the crystal's structure and ground state.", "r²SCAN+rVV10 puts Cu's and Ag's filled d levels too high, so such a compound's gap is typically 0.6 to 1.1 eV too narrow, and can close."], "caution": "Some of these results are doubtful; see the notes after them.", "structure": {"cell": {"a": 4.338, "b": 12.914, "c": 6.046}, "sites": [["Cu", "4d", 0, 0.3299, 0], ["Sn", "2a", 0, 0, 0.0269], ["Te", "2b", 0, 0.5, 0.2203], ["Te", "4d", 0, 0.1801, 0.2777]], "relaxed_in": "r²SCAN+rVV10", "starting_structure": "a calculated one from the Materials Project"}, "values": {"formation_energy_with_its_atom_put_in_its_element_eV": 0.93, "the_same_with_no_atom_moved_eV": 1.79, "element_as": "grey Sn (space group Fd-3m)", "change_of_net_moment_muB": 0.0}, "ground_state": {"method": "r²SCAN+rVV10", "program": "dft", "energy_above_hull_meV_per_atom": 18, "magnetic_order": "none"}, "notes_on_the_results": {"notes": ["Relaxing moves the nearest atoms: 4 Te by 0.23 Å inwards on average. One Cu atom moves into the empty site and leaves its own, so the defect is an antisite, 4.4 Å from a vacancy of Cu. The distances that shorten by 0.4 Å or more, to under 3.6 Å, are 1 Cu–Te from 6.87 to 2.57 Å, 1 Cu–Te from 5.18 to 2.58 Å and 1 Cu–Te from 5.04 to 2.60 Å.", "The defect shifts the Fermi level of so small a cell, so the energy can lie 0.5 eV above a lone defect's.", "A learned potential (PET-OMat) gave DFT its first guess. It also pushed the atoms around this vacancy to look for other minima, and the lowest that it reached in that way led DFT to a higher form. The potential also relaxed nearby atoms of other elements into the empty site. Only its lowest result was a further starting structure for DFT, with one Cu moved in from 4.4 Å away. That led to the lowest form. No run began with a new bond between the anions around the site that the Cu left, which might lower the form with the moved Cu. A form with the site still empty could persist behind a barrier, which wasn't calculated. Such a search can miss a still lower form. Also relaxed: the same site from its first guess, 0.40 eV higher (its largest move is Te's 0.33 Å); the same site from a pushed guess, 1.30 eV higher (its largest move is Sn's 2.20 Å and its shortest new contact is Cu–Sn at 2.96 Å). Part of that comparison is only on the relaxation's coarser k-points."]}, "run_times": {"this_property": ["The learned potential PET-OMat, relaxations of a supercell with a vacancy (47 atoms, 1 defect position): 27 s on 16 vCPUs (AMD EPYC).", "r²SCAN+rVV10 relaxation in a fixed cell, 5 runs (16 k-points): from 72 s (47 atoms, 7 steps) to 4.3 min (48 atoms, 5 steps) on 16 vCPUs, summing to 10 min.", "r²SCAN+rVV10 single point, 12 runs: from 16 s (6 atoms, 1,024 k-points) to 14 min (47 atoms, 128 k-points) on 16 vCPUs, summing to 33 min.", "r²SCAN+rVV10 single point (6 atoms, 128 k-points): 14 s on 4 vCPUs (AMD EPYC).", "Together these used 12 vCPU-hours.", "Its runs, timed or not, include those on the perfect crystal, but not any shared ones behind its element's energy.", "Besides those, the learned potential PET-OMat, relaxations with an atom of another element moved into the empty site: 4 min on 16 vCPUs (AMD EPYC), for 64 vacancies at once."]}}